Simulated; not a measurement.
{"formula": "YAg5Ga7", "space_group": "Imm2", "property": "orbital make-up of the electronic states", "method": {"name": "r²SCAN, with Löwdin's projections of the states", "program": "our DFT code", "known_error": "In our tests on 61 crystals, our DFT code and VASP agreed within 0.05 eV on a centre and 1 point on a share nine times in ten, but another choice of orbitals often changes a share by 10 to 60% of itself, and typically moves a centre by 0.1 eV, or by 0.3 for an early metal's d and 0.7 for a metal's p."}, "notes": ["Our DFT code projects the states on free atoms' orbitals, made orthogonal by Löwdin's method, and our own script averages over energy, so counts and shares are approximate.", "A shell's centre is the mean energy of the middle 80% of its filled states, over all its element's atoms, and its marks are the means around their 10% and 90% points. Its count includes its share of the bonds, so a formally empty shell has one too.", "Energies are from the Fermi level, and states are counted down to −12 eV, or −17 for Y 4d, Ga 4s and Ga 4p. A shell may have gaps between its marks, so its centre is a mean and needn't be a level. Weight in a distant band can pull a mark far out, and the centre too.", "Densities of states are of both spins, and are converged to about 5%, except beside narrow peaks and in dips. Those at the Fermi level are averaged over about 0.1 eV, so beside a steep edge they take in its tail.", "The rest of the states lies in shells that aren't named, such as most elements' outer s, or in no orbital, as between the atoms. Most metals' empty p shells aren't projected on, so their neighbours' counts and shares take in part of that weight.", "The d shell of Y is wide enough to take in part of the neighbours' states, so its weight in the filled states and at the Fermi level can be too high."], "structure": {"cell": {"a": 5.63, "b": 9.419, "c": 8.8}, "sites": [["Y", "2a", 0, 0, 0], ["Ag", "2b", 0, 0.5, 0.2606], ["Ag", "8e", 0.2491, 0.2563, 0.7468], ["Ga", "2a", 0, 0, 0.3562], ["Ga", "2a", 0, 0, 0.6454], ["Ga", "2b", 0, 0.5, 0.7329], ["Ga", "4d", 0, 0.3207, 0.4941], ["Ga", "4d", 0, 0.3475, 0.0004]], "relaxed_in": "r²SCAN", "starting_structure": "a calculated one from the Alexandria database"}, "values": {"filled_shells": {"Y 4d": {"electrons_per_atom": 2.2, "centre_eV": -2.28, "lower_mark_eV": -6.9, "upper_mark_eV": -0.4}, "Ag 4d": {"electrons_per_atom": 9.7, "centre_eV": -5.63, "lower_mark_eV": -6.9, "upper_mark_eV": -4.3}, "Ga 4s": {"electrons_per_atom": 1.2, "centre_eV": -6.35, "lower_mark_eV": -9.7, "upper_mark_eV": -1.5}, "Ga 4p": {"electrons_per_atom": 2.2, "centre_eV": -3.67, "lower_mark_eV": -8.1, "upper_mark_eV": -0.7}}, "states_at_the_fermi_level_per_eV_per_atom": 0.26, "mean_states_per_eV_per_atom_in_ranges_from_the_fermi_level": {"−1.5 to 0 eV": 0.35, "−0.3 to 0 eV": 0.27, "0 to 0.3 eV": 0.26, "0 to 1.5 eV": 0.31}, "shares_at_the_fermi_level_percent": {"Ga 4p": 49, "Y 4d": 17, "Ga 4s": 17, "Ag 4d": 8, "the rest": 9}, "states_at_the_fermi_level_per_eV_per_atom_of_its_element": {"Y 4d": 0.59, "Ag 4d": 0.055, "Ga 4s": 0.082, "Ga 4p": 0.24}}, "ground_state": {"method": "r²SCAN", "program": "our DFT code", "energy_above_hull_meV_per_atom": 70, "magnetic_order": "none"}, "notes_on_the_results": {"notes": ["Within 1.5 eV of the Fermi level the density of states, per eV and atom and averaged over about 0.1 eV, is highest (0.42) at −0.70 eV. Within 1.5 eV of the Fermi level it is lowest (0.25) at +0.20 eV."]}, "run_times": {"this_property": ["Our DFT code, r²SCAN single point with density of states (13 atoms, 8×8×8 k-mesh, 14×14×14 k-mesh for the density of states): 3.8 min on 16 vCPUs (Intel Xeon)."]}}